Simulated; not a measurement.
{"formula": "Au6GaGe", "space_group": "P-1", "property": "optical response and colour of a metal", "method": {"name": "r²SCAN", "program": "dft", "known_error": "In our tests on 21 metals, its reflectance near 633 nm missed the measured one by 4 percentage points in the median, but by 19 to 28 in copper, TiN and AuAl₂, and in an earlier test by 38 in VN."}, "notes": ["The spectrum is that of independent particles, without local fields or spin–orbit coupling. The free electrons' damping isn't calculated, but taken as 0.1 eV. The transitions between bands are smeared by 0.1 eV, and their lifetimes, which would smooth peaks and dips, are left out.", "A reflectance is a flat surface's at normal incidence, and the colour is that of its mirror reflection in daylight. They and ε are means over polarisations. The film is free-standing and has that mean ε, and the sunlight is AM1.5G. The sphere is far smaller than the wavelength, and a value for a range is a mean over photon energy.", "r²SCAN puts the filled d bands of Au too high, so any transitions from them begin too low, in a true metal by some tenths of an eV.", "The lowest plasmon is taken as the first energy at which ε₁ rises through zero with an ε₂ under 2, or under 5 if that zero is sharp.", "The remaining notes are on the crystal's structure and ground state.", "The crystal's structure is within 0.1 Å of space group C2/m."], "values": {"unscreened_plasma_energy_of_free_electrons_eV": 6.2, "least_unscreened_plasma_energy_over_polarisations_eV": 6.02, "polarisation_of_plasmon_and_onset": "none, as they are those of the mean ε", "lowest_plasmon_eV": null, "interband_onset_eV": null, "reflectance_percent": {"450 nm": 63, "550 nm": 66, "633 nm": 67, "650 nm": 68}, "permittivity_at_633_nm": {"ε1": -13, "ε2": 23}, "interband_ε2": {"0.5 eV": 71, "0.75 eV": 59, "1 eV": 38, "1.25 eV": 31, "1.5 eV": 33, "2 eV": 22, "3 eV": 12, "5 eV": 5.6}, "plasmonic_quality_−ε1/ε2_at_633_nm": 0.54, "colour_CIELAB": {"L*": 85, "a*": 0, "b*": 2, "C*": 2}, "sunlight_absorbed_by_an_opaque_piece_percent": 30, "daylight_through_a_10_nm_film_percent": 19, "width_of_hyperbolic_range_eV": 0.0, "absorption_of_a_small_sphere_in_water_um2_per_um3": {"400 to 700 nm": 15, "700 to 1350 nm": 3.7}, "mean_interband_ε2_from_800_to_2500_nm": 44}, "structure": {"cell": {"a": 5.079, "b": 5.098, "c": 6.455, "alpha": 111.48, "beta": 111.46, "gamma": 90.83}, "sites": [["Au", "2i", 0.1049, 0.6729, 0.2464], ["Au", "2i", 0.2836, 0.2894, 0.4901], ["Au", "2i", 0.3321, 0.8995, 0.7533], ["Ga", "1a", 0, 0, 0], ["Ge", "1e", 0.5, 0.5, 0]], "relaxed_in": "r²SCAN", "starting_structure": "a calculated one from the Alexandria database"}, "ground_state": {"method": "r²SCAN", "program": "dft", "energy_above_hull_meV_per_atom": 73, "magnetic_order": "none"}, "notes_on_the_results": {"notes": ["The free electrons' plasma energy is 6.20 eV (6.5 at 5° from c, 6.1 at 29° from a and 6.0 at 30° from b). The mean ε₁ first rises through zero at 10.65 eV, but with an ε₂ of 2.2 that is too damped to count as a plasmon. With such a loss a zero counts only if its width is under a fifth of its energy, and this one's width is more than that energy. The mean ε has no plasmon up to 22 eV.", "The mean ε₂ of the transitions between bands is already over 1 at 0.3 eV, the lowest energy that is looked at, so no onset is given.", "At 633 nm, depending on the polarisation, the reflectance runs from 63 to 71%, a contrast of 8 points.", "The absorption of a small sphere of it in water has no strong, clear peak between 0.5 and 5 eV, but rises to 92 μm² per μm³ by 5 eV. The sphere's plasmon needs ε₁ near −3.5 and a small ε₂."]}, "run_times": {"this_property": ["r²SCAN single point with independent-particle optics (8 atoms, 490 k-points, 245-point k-mesh for the optics, 115 bands, k·p interpolation between the k-points): 55 s on 16 vCPUs (AMD EPYC)."]}}